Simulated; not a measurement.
{"formula": "MoSe2", "space_group": "P6_3/mmc", "property": "point defect", "of": {"defect": "Se vacancy"}, "method": {"name": "r²SCAN+rVV10 supercell at one k-point, searched from several starting structures in PBEsol, corrected for its size, and set against HSE06's band edges, with the energies of the states that are stable or nearly so from a larger supercell of 114 atoms", "program": "VASP 6.6.1, with our DFT code for the band edges and the permittivity, our DFT code for the search for higher spins, and pydefect 0.10.1 for the correction", "known_error": "Seven anion vacancies' levels were 0.6 eV from measured ones on average; formation energies were 0.5 eV off for Schottky and Frenkel pairs, nearly all in halides, and a like calculation of neutral oxygen vacancies was 0.8 eV off; those tests had no larger supercell."}, "notes": ["Charges from +2 to −2 were calculated, in a supercell of 54 atoms whose images lie 9.9 Å apart. There, at one mean-value k-point, away from Γ, VASP relaxed nine defect structures with PBEsol, and then, with r²SCAN+rVV10, the best at each charge that the defect held. A relaxation stops, often at its first step in the second functional, once it is predicted to gain under 4 meV more in the first or 8 meV in the second, and that gain is counted. One that runs out of steps may have up to 50 meV left. The size correction (after Kumagai and Oba) uses a static permittivity of 6.8 to 16.4 by axis."], "caution": "Some of these results are doubtful; see the notes after them.", "values": {"host_band_gap_eV": 1.39, "stable_charges": [0, -1], "transition_levels": [{"charges": "0/-1", "above_valence_band_eV": 0.94, "below_conduction_band_eV": 0.45}], "formation_energy_with_fermi_level_at_valence_band_top_eV": {"0": 1.85, "-1": 2.79, "-2": 4.25}, "formation_energy_with_fermi_level_in_mid_gap_eV": 1.85, "growth_for_these_energies": {"favours_the_defect": "most", "chemical_potentials_from_elements_at_0_K_eV": {"Se": -1.13}, "in_equilibrium_with": ["elemental Mo"]}, "opposite_growth": {"chemical_potentials_from_elements_at_0_K_eV": {"Se": 0.0}, "in_equilibrium_with": ["elemental Se"], "adds_to_formation_energy_eV": 1.13}, "unpaired_electrons": {"0": 0, "-1": 1}, "capture_of_a_carrier": {"charge_before": -1, "captures": "hole", "zero_phonon_line_eV": 0.94, "relaxation_energy_eV": 0.08, "mean_phonon_energy_meV": null, "huang_rhys_factor": null, "classical_barrier_to_nonradiative_capture_eV": null, "emission_peak_if_radiative_eV": 0.86, "emission_width_at_300_K_eV": 0.15}}, "structure": {"cell": {"a": 3.305, "c": 13.092}, "sites": [["Mo", "2c", "1/3", "2/3", 0.25], ["Se", "4f", "1/3", "2/3", 0.6234]], "relaxed_in": "r²SCAN+rVV10", "starting_structure": "a calculated one from the Materials Project"}, "ground_state": {"method": "r²SCAN+rVV10", "program": "our DFT code", "energy_above_hull_meV_per_atom": 0, "magnetic_order": "none"}, "notes_on_the_results": {"notes": ["Aligned by the mean electrostatic potential, HSE06's valence-band top lies 0.22 eV below r²SCAN+rVV10's, and its conduction-band bottom 0.20 eV above r²SCAN+rVV10's, whose gap is 0.98 eV with the supercell's settings. Unless it is said below, a deep level stays put while those edges move, so its depth changes by that edge's shift.", "With r²SCAN+rVV10, VASP also relaxed the states that are stable or nearly so in a larger supercell, of 114 atoms whose images lie 14.4 Å apart, and corrected them likewise. That changed their energies by −0.12 eV at 0, −0.15 eV at −1 and −0.24 eV at −2. The results include those changes, while the structures, the relaxation that follows a capture and any other state's energy are the first cell's. Counting from the valence-band top, the first cell alone gave (0/−1) at 0.98 eV. A still larger cell might move the formation energy by up to as much again, either way.", "At a charge of 0, its 3 nearest Mo (at first 2.53 Å away) move about 0.05 Å inwards. At a charge of −1, with one unpaired electron and 74% of the atoms' spin on two Mo, its 3 nearest Mo (at first 2.53 Å away) move by under 0.05 Å on average.", "Where a closed shell's last filled and first empty orbitals lay close in energy and were at least partly localised, our DFT code relaxed it in r²SCAN+rVV10 both without spin and as a triplet, in the first supercell. For the charge of −2, where they lay 0.21 eV apart, the triplet was then relaxed in VASP too, and there it lies 0.05 eV lower than the closed shell, and so takes its place. So the spin at −2 is unsure in r²SCAN+rVV10. The spins' order may differ in the larger supercell, where they weren't compared. No state with opposed spins and no net moment was sought.", "At a charge of −1 the defect can capture a hole from the valence-band top, which frees 0.94 eV. The atoms then move, by 1.4 amu^½ Å in mass-weighted distance, and give 0.08 eV to phonons, so the emission peaks at 0.86 eV. They relax too little within the cell for the phonons' energy to be told from noise, but by a classical estimate the band is 0.15 eV wide at half its height at 300 K. As it came, that energy is 23 meV, for a Huang–Rhys factor of 3.3, which is only for information. The two states' parabolas cross 2.5 eV up, which is the classical barrier to capture without light. Any error in HSE06's gap passes into these energies. With so little relaxation the barrier can't be told from noise either. In our tests in GaN, this method's emission peaks were 0.15 to 0.9 eV too low.", "The remaining notes are on the crystal's structure and ground state.", "At its size, the gap in r²SCAN+rVV10 is typically 20 to 40% too narrow, by our tests, and can be under half the real one."]}, "run_times": {"this_property": ["Our DFT code, r²SCAN single point, 2 runs (6 atoms): 9 s (98 k-points) and 13 s (363 k-points) on 4 vCPUs (Intel Xeon).", "Our DFT code, r²SCAN single point with band energies, 3 runs (6 atoms): from 6 s (243 k-points, bands at 4 k-points) to 12 s (98 k-points, bands at 18 k-points) on 4 vCPUs, summing to 26 s.", "Our DFT code, HSE06 single point with band energies (6 atoms, 128 k-points, bands at 3 k-points): 28 s on 16 vCPUs (AMD EPYC).", "Our DFT code, r²SCAN DFPT Γ-point phonons, permittivity and Born charges with their ground state (6 atoms, 300 k-points, 300-point k-mesh for the density and further k-points of its own for the field's response): 25 s on 16 vCPUs (AMD EPYC).", "pydefect, finite-size charge corrections, 14 runs: 2 to 3 s each on 4 vCPUs, summing to 30 s.", "Our DFT code, r²SCAN+rVV10 relaxation of a supercell's atoms, to compare its spins, 2 runs (53 atoms, 1 k-point): 60 s (2 steps) and 3.3 min (spin-polarised, 4 steps) on 4 vCPUs (Intel Xeon).", "Its runs, timed or not, include those on the perfect crystal, and any on an element, but not those behind its hull of competing phases."]}}